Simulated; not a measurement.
{"formula": "Tl3Tm2YS6", "space_group": "C2/m", "property": "refractive index and optical absorption", "method": {"name": "r²SCAN+rVV10 by independent particles, moved to HSE06's gap, without excitons, local fields, phonons or spin–orbit coupling", "program": "our DFT code", "known_error": "We have no test with 4f electrons held in the core, and in our tests on 54 other crystals with direct gaps over 1.2 eV, it missed the refractive index measured below the gap by 3% on average."}, "notes": ["If p, d or f levels of Tl form a band edge, spin–orbit coupling mixes them, which can brighten a weak or forbidden transition, though not one that parity forbids. The 4f electrons of Tm are held in the core, so every transition from or to them is missing, and the real crystal can absorb light below these onsets.", "The onsets share the error of HSE06's gap. In our tests on six semiconductors with 4f electrons in the core, HSE06's gap was narrower than the measured one, mostly an edge of absorption, by 0.35 eV on average and by up to 0.6.", "Coordinates of k are in the reciprocal axes of the conventional cell.", "The remaining notes are on the crystal's structure and ground state.", "Tm is calculated as trivalent, with its 4f electrons held in the core, so their moment and levels are left out. Its PAW file is pslibrary's, regenerated with an added f projector that was set by agreement with VASP.", "Tm's empty 4f level may really lie below the conduction band, and narrow the gap.", "The gap in r²SCAN+rVV10 is typically 20 to 30% too narrow, by our tests.", "With spin–orbit coupling a gap in r²SCAN+rVV10 is usually too narrow, so it needn't be nearer the real one than the gap without.", "The ground state's values with spin–orbit coupling are our DFT code's without it, plus the changes that VASP finds in r²SCAN, since our DFT code can't add it with our PAW files that hold 4f electrons in the core."], "caution": "Some of these results are doubtful; see the notes after them.", "values": {"refractive_index_at_long_wavelengths": 2.59, "electronic_permittivity": 6.69, "refractive_index_at_589_nm": 2.77, "refractive_index_at_589_nm_by_polarisation": {"along a": 2.73, "along b": 2.73, "perpendicular to the ab plane": 2.84}, "birefringence_at_long_wavelengths": 0.094, "birefringence_at_589_nm": 0.118, "abbe_number": null, "onset_of_direct_absorption_at_1_per_μm_eV": 3.31, "onset_above_band_gap_eV": 1.39, "onset_of_direct_absorption_at_10_per_μm_eV": 3.69, "direct_absorption_at_589_nm_per_μm": 0, "efficiency_of_an_ideal_solar_cell_0.5_μm_thick_by_direct_absorption_percent": 1.2}, "structure": {"cell": {"a": 6.839, "b": 11.846, "c": 7.802, "beta": 106.99}, "sites": [["Tl", "2a", 0, 0, 0], ["Tl", "4g", 0, 0.334, 0], ["Tm", "4h", 0, 0.1667, 0.5], ["Y", "2d", 0, 0.5, 0.5], ["S", "4i", 0.2284, 0, 0.6973], ["S", "8j", 0.2349, 0.3312, 0.6982]], "relaxed_in": "r²SCAN+rVV10", "starting_structure": "a calculated one from the Alexandria database"}, "ground_state": {"method": "r²SCAN+rVV10", "program": "our DFT code", "energy_above_hull_meV_per_atom": 1, "magnetic_order_without_4f_moments": "none"}, "notes_on_the_results": {"notes": ["Every transition is moved up by 0.38 eV, which makes the least direct gap 2.52 eV, as in HSE06. The band gap in HSE06 is 1.92 eV, and without phonons nothing is absorbed between the two.", "The transition across r²SCAN+rVV10's least direct gap, at the zone-boundary point k = (0, 0, 0.5), is weak: its Kane energy 2|p|²/m is 0.01 eV, as a mean over polarisations. The first transition at that point whose mean Kane energy is 1 eV or more lies 0.84 eV higher.", "Direct absorption that is under 1 per μm, but can still matter in a thick piece, begins at the least direct gap of 2.52 eV.", "The polarisations' onsets lie close together: their spread, from where one reaches 1 per μm to where all do, is 0.03 eV.", "Up to 10 eV, the mean ε₂, smoothed by 0.1 eV, has peaks of 17 at 4.7 eV and 3.2 at 9.5 eV.", "The mean index rises by 0.1509 from 656 to 486 nm, for an Abbe number of 11.7, which doesn't count, since the crystal absorbs at or near those wavelengths.", "Sunlight (AM1.5G) offers 16.6 mA/cm² above the band gap of 1.92 eV, of which a film 500 nm thick on a mirror, with no reflection at its front, absorbs 0.9 by direct transitions. With only the radiative loss of a perfect absorber with that gap, a film's efficiency would be 1.2%. With so indirect a gap a real film also absorbs with a phonon's help, as silicon does, and could be far more efficient.", "Spin–orbit coupling, which is left out, narrows the least direct gap by an estimated 0.22 eV, and may move the onsets by as much.", "The remaining notes are on the crystal's structure and ground state.", "The ground state's band edges weren't searched for again with spin–orbit coupling, so its gap with that may be too wide."]}, "run_times": {"this_property": ["Our DFT code, HSE06 single point with band energies (12 atoms, 36 k-points, bands at 3 k-points): 1.9 min on 16 vCPUs (Intel Xeon).", "Our DFT code, r²SCAN+rVV10 single point with independent-particle optics (12 atoms, 63 k-points, 125 bands, k·p interpolation between the k-points): 1.9 min on 4 vCPUs (Intel Xeon).", "Our DFT code, r²SCAN+rVV10 single point with independent-particle optics (12 atoms, 63 k-points, 1 k-point for the optics, 37 empty bands): 36 s on 4 vCPUs (Intel Xeon).", "Together these used 40 vCPU-minutes."]}}